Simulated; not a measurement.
{"formula": "Sr6PN2I3", "space_group": "C2/m", "property": "effective masses", "method": {"name": "r²SCAN+rVV10 without spin–orbit coupling or phonons, as the bare bands' conductivity masses, averaged over each edge's carriers at 300 K", "program": "The DFT code and BoltzTraP2 26.3.1", "known_error": "We have no test on bands as narrow as its holes', whose masses depend strongly on the functional, and whose real carriers often hop as small polarons, while in our tests the electrons' masses of 12 semiconductors were 8% off HSE06's."}, "notes": ["A carrier's mass is the harmonic mean over directions.", "The distance to the next band is the least at one k-point, among the states within 0.1 eV of the edge.", "Coordinates of k are in the reciprocal axes of the conventional cell.", "The remaining notes are on the crystal's structure and ground state.", "The gap in r²SCAN+rVV10 is typically 20 to 30% too narrow, by our tests."], "structure": {"cell": {"a": 7.193, "b": 12.456, "c": 8.121, "beta": 107.21}, "sites": [["Sr", "4i", 0.3048, 0, 0.8237], ["Sr", "8j", 0.2412, 0.1821, 0.178], ["P", "2a", 0, 0, 0], ["N", "4g", 0, 0.3332, 0], ["I", "2d", 0, 0.5, 0.5], ["I", "4h", 0, 0.1613, 0.5]], "relaxed_in": "r²SCAN+rVV10", "starting_structure": "a calculated one from the Alexandria database"}, "values": {"electron_mass_mₑ": 0.55, "electron_masses_by_direction_mₑ": {"at 18° from a": 0.51, "at 18° from the normal to the ab plane": 0.57, "along b": 0.59}, "electron_density_of_states_mass_mₑ": 1.3, "effective_density_of_conduction_states_at_300_K_per_cm3": 3.8e+19, "conduction_bottom_at": "zone-boundary point k = (0.5, 0.5, −0.5)", "distance_to_the_next_conduction_band_eV": 0.31, "hole_mass_mₑ": 9.3, "hole_masses_by_direction_mₑ": {"at 6° from a": 6.5, "along b": 6.8, "at 6° from the normal to the ab plane": 44}, "hole_density_of_states_mass_mₑ": 12, "effective_density_of_valence_states_at_300_K_per_cm3": 1e+21, "valence_top_at": "zone-boundary point k = (0, 1, 0)", "distance_to_the_next_valence_band_eV": 0.0}, "ground_state": {"method": "r²SCAN+rVV10", "program": "dft", "energy_above_hull_meV_per_atom": 22, "magnetic_order": "none"}, "notes_on_the_results": {"notes": ["The conduction band comes within 0.02 eV of its bottom at the zone-boundary point k = (0, 1, 0) too."]}, "run_times": {"this_property": ["r²SCAN+rVV10 single point with band energies, 5 runs (12 atoms, 24 k-points): from 8 s (bands at 55 k-points) to 53 s (bands at 320 k-points) on 16 vCPUs (Intel Xeon), summing to 2.6 min.", "r²SCAN+rVV10 single point with band energies (12 atoms, 24 k-points, bands at 5 k-points): 21 s on 4 vCPUs (Intel Xeon).", "BoltzTraP2, band interpolation and Boltzmann transport (12 atoms, 8 bands, 569 irreducible k-points): 26 s on 4 vCPUs (AMD EPYC).", "Together these used 45 vCPU-minutes."]}}